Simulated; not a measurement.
{"formula": "Zr5Pb3", "space_group": "P6_3/mcm", "property": "a calculation that gave no result", "of": "relaxed structure and ground state", "method": {"name": "AM05", "program": "VASP 6.6.1", "in_general": "The crystal is relaxed with density functional theory in VASP, a plane-wave PAW code, using AM05, a GGA functional, with spin. DFT starts from a learned potential's guess (PET-MAD or PET-OMat) where that lies near the starting structure, and from the starting structure too where the guess goes far. A few collinear magnetic orders are tried wherever a moment survives, and the relaxation keeps the starting symmetry unless such an order lowers it. All this is at 0 K, for perfectly ordered crystals, without zero-point energy, spin–orbit coupling, a Hubbard U or long-range dispersion forces. VASP gives the energies, forces and stresses, and our own optimiser moves the atoms and the cell, with the stress corrected for the finite cutoff."}, "notes": ["Its times may leave out other runs that it had begun."], "structure": {"relaxed_in": null, "starting_structure": "a measured one from the Crystallography Open Database", "before_relaxation": {"space_group": "P6_3/mcm", "cell": {"a": 8.529, "c": 5.852}, "sites": [["Zr", "4d", "1/3", "2/3", 0], ["Zr", "6g", 0.25, 0, 0.25], ["Pb", "6g", 0.61, 0, 0.25]]}}, "notes_on_the_results": {"notes": ["The electrons did not reach self-consistency."]}, "run_times": {"this_calculation": ["VASP, AM05 single point, with its SCF unconverged, 2 runs (16 atoms, 3×3×3 k-mesh, spin-polarised, light settings): 20 to 22 min each on 32 vCPUs (AMD EPYC).", "VASP, check of an input that wasn't run, unfinished: 1 s on 32 vCPUs (AMD EPYC).", "Together these used 22 vCPU-hours."]}}